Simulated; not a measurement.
{"formula": "CsKZnCl4", "space_group": "P2_1/m", "property": "spin–orbit splittings at the band edges", "method": {"name": "r²SCAN with spin–orbit coupling", "program": "dft", "known_error": "In our tests on 11 semiconductors with no atom heavier than tellurium, r²SCAN's split-off energies were typically 5% under the measured ones (in Carrier and Wei, arXiv:cond-mat/0403409), while its gaps are usually too narrow, and its spin splittings have had only one test against measurement (Sakano et al., arXiv:1205.3005)."}, "notes": ["The bands, and so the gap, were made self-consistent with spin–orbit coupling, with no atom moved.", "The crystal has an inversion, which with time reversal keeps every level twofold, so no band's spins are split.", "The remaining notes are on the crystal's structure and ground state.", "The gap of a halide in r²SCAN+rVV10 is typically 25 to 35% too narrow, by our tests."], "caution": "The crystal's structure or ground state is in some doubt; see the notes after the results.", "structure": {"cell": {"a": 6.341, "b": 7.104, "c": 9.887, "beta": 113}, "sites": [["Cs", "2e", 0.1586, 0.25, 0.4036], ["K", "2e", 0.3074, 0.25, 0.9721], ["Zn", "2e", 0.6675, 0.25, 0.786], ["Cl", "2e", 0.8619, 0.25, 0.0344], ["Cl", "2e", 0.8929, 0.25, 0.66], ["Cl", "4f", 0.5566, 0.4915, 0.2645]], "relaxed_in": "r²SCAN+rVV10", "starting_structure": "a calculated one from the Alexandria database"}, "values": {"r²SCAN_gap_without_the_coupling_eV": 5.32, "r²SCAN_gap_with_the_coupling_eV": 5.32, "valence_top_at": "Γ", "conduction_bottom_at": "Γ", "valence_spin_splitting_meV": 0, "valence_spin_splitting_coefficient_α_eV_Å": 0, "conduction_spin_splitting_meV": 0, "conduction_spin_splitting_coefficient_α_eV_Å": 0}, "ground_state": {"method": "r²SCAN+rVV10", "program": "dft", "energy_above_hull_meV_per_atom": 0, "magnetic_order": "none"}, "notes_on_the_results": {"notes": ["Without the coupling, neither edge is a threefold level that lies clear of the other bands, so no split-off energy is given.", "The remaining notes are on the crystal's structure and ground state.", "The crystal's relaxation moved far from the starting structure."]}, "run_times": {"this_property": ["r²SCAN single point, 2 runs (14 atoms): 11 s (24 k-points) and 21 s (90 k-points) on 4 vCPUs (AMD EPYC).", "r²SCAN single point with band energies (14 atoms, 24 k-points, bands at 70 k-points): 11 s on 16 vCPUs (AMD EPYC).", "r²SCAN single point with band energies (14 atoms, 24 k-points, bands at 5 k-points): 6 s on 4 vCPUs (AMD EPYC).", "r²SCAN+SOC single point with band energies (14 atoms, 24 k-points, with a search for the band edges over many further k-points): 14 s on 16 vCPUs (AMD EPYC).", "Together these used 9.2 vCPU-minutes."]}}